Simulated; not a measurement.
{"formula": "Ta3NbMn4", "space_group": "Pmmm", "property": "electric field gradients and quadrupole couplings", "method": {"name": "r²SCAN", "program": "dft", "known_error": "In our tests on 74 crystals, 83 quadrupole couplings of various elements lay typically 10% from the measured ones, and within 25% four times in five, though small ones can be far off."}, "notes": ["The gradients are for atoms at rest. Vzz is the tensor's principal value of largest size. A coupling is the size of eQVzz/h, for the isotope's tabulated quadrupole moment Q (Stone, IAEA, INDC(NDS)-0833, 2021). A site's number counts its element's sites in the structure's order.", "Spin–orbit coupling is left out, which can move the gradients at and beside Ta. In our tests it moved some heavy elements' by next to nothing, and Bi's in Bi₂Se₃ by over half."], "caution": "Some of these results are doubtful; see the notes after them.", "values": {"sites": {"Ta1": {"Vzz_1e21_V_per_m2": 0.53, "asymmetry": 0.58, "isotope": "181Ta", "quadrupole_coupling_size_MHz": 40.9, "highest_NQR_line_MHz": 8.44}, "Ta2": {"Vzz_1e21_V_per_m2": -0.95, "asymmetry": 0.06, "isotope": "181Ta", "quadrupole_coupling_size_MHz": 72.4, "highest_NQR_line_MHz": 15.5}, "Nb": {"Vzz_1e21_V_per_m2": 0.62, "asymmetry": 0.17, "Vzz_axis": "along a", "isotope": "93Nb", "quadrupole_coupling_size_MHz": 4.83, "highest_NQR_line_MHz": 0.803}, "Mn1": {"Vzz_1e21_V_per_m2": -0.08, "asymmetry": 0.5, "isotope": "55Mn", "quadrupole_coupling_size_MHz": 0.668, "highest_NQR_line_MHz": 0.192}, "Mn2": {"Vzz_1e21_V_per_m2": 0.61, "asymmetry": 0.53, "isotope": "55Mn", "quadrupole_coupling_size_MHz": 4.89, "highest_NQR_line_MHz": 1.4}, "Mn3": {"Vzz_1e21_V_per_m2": 0.33, "asymmetry": 0.68, "isotope": "55Mn", "quadrupole_coupling_size_MHz": 2.6, "highest_NQR_line_MHz": 0.724}}}, "structure": {"cell": {"a": 3.045, "b": 4.309, "c": 8.619}, "sites": [["Ta", "1a", 0, 0, 0], ["Ta", "2r", 0, 0.5, 0.2496], ["Nb", "1c", 0, 0, 0.5], ["Mn", "1f", 0.5, 0.5, 0], ["Mn", "1h", 0.5, 0.5, 0.5], ["Mn", "2s", 0.5, 0, 0.2495]], "relaxed_in": "r²SCAN", "starting_structure": "a calculated one from the Alexandria database"}, "ground_state": {"method": "r²SCAN", "program": "dft", "energy_above_hull_meV_per_atom": 13, "magnetic_order": "none"}, "notes_on_the_results": {"notes": ["At Nb, a coarser mesh of k-points changes the gradient by 6%.", "By Löwdin's projections, Nb's d orbitals hold 4.36 electrons, and dxy + dx²−y² − (dxz + dyz)/2 − dz² is −0.01, with z along the axis of Vzz. These counts move charge from anions to cations, so they compare only between sites with like neighbours, and to about 0.03 electron. A positive imbalance makes Vzz more positive, but uneven p orbitals, which aren't counted, often outweigh it.", "At Ta1, Ta2, Mn1, Mn2 and Mn3, a coarser mesh of k-points may change the gradient by up to a quarter, or by 0.04 × 10²¹ V/m² where it is small."]}, "run_times": {"this_property": ["r²SCAN single point with electric field gradients, 2 runs (8 atoms): 15 s (1,632 k-points) and 20 s (3,458 k-points) on 16 vCPUs (AMD EPYC).", "r²SCAN single point (8 atoms, 704 k-points): 32 s on 4 vCPUs (AMD EPYC).", "Together these used 11 vCPU-minutes."]}}